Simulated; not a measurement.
{"formula": "FeAl2SnO6", "space_group": "P1", "property": "altermagnetism and spin splitting", "method": {"name": "r²SCAN+U (U = 2.5 eV on Fe)", "program": "dft", "known_error": "Its classing of a given order agreed with a second analysis for all 137 antiferromagnets in our tests, so it is as sure as the calculated order and structure."}, "notes": ["The values leave out spin–orbit coupling.", "The remaining notes are on the crystal's structure and ground state.", "In our tests on oxides, the gap in r²SCAN with a U missed measured ones by 0.5 eV on average, and was about as often too wide as too narrow.", "r²SCAN+U can choose the wrong magnetic order, or give one to a crystal that really has none."], "structure": {"cell": {"a": 5.034, "b": 5.062, "c": 5.322, "alpha": 117.78, "beta": 90.49, "gamma": 119.8}, "sites": [["Fe", "1a", 0, 0, 0], ["Al", "1a", 0.2206, 0.4342, 0.6487], ["Al", "1a", 0.7217, 0.4351, 0.1446], ["Sn", "1a", 0.5108, 0.0137, 0.5177], ["O", "1a", 0.0894, 0.529, 0.3589], ["O", "1a", 0.3554, 0.2827, 0.8505], ["O", "1a", 0.4416, 0.2719, 0.3512], ["O", "1a", 0.578, 0.9151, 0.8521], ["O", "1a", 0.8375, 0.9157, 0.3586], ["O", "1a", 0.9405, 0.5031, 0.8501]], "relaxed_in": "r²SCAN+U (U = 2.5 eV on Fe)", "starting_structure": "a calculated one from the Alexandria database"}, "values": {"is_altermagnet": false, "largest_spin_moment_within_a_sphere_μB": 3.41}, "ground_state": {"method": "r²SCAN+U", "program": "dft", "energy_above_hull_meV_per_atom": 80, "magnetic_order": "antiferromagnetic"}, "notes_on_the_results": {"notes": ["In the calculated order, spins are parallel out to 5.06 Å, and opposed in all of the Fe–Fe pairs at 5.33 Å and in all at 5.37 Å. The real crystal's pattern can be another.", "It isn't an altermagnet, since a translation takes one spin's atoms to the other's, which makes the two spins' bands the same at every k-point. None of the orders that were searched is one."]}}